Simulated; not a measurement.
{"formula": "Mg2AsN3", "space_group": "Cmc2_1", "property": "point defect", "of": {"defect": "V on Mg's site"}, "method": {"name": "HSE06 supercell at one k-point, with the atoms held where r²SCAN left them after a search in PBEsol, and corrected for its size", "program": "VASP 6.6.1, with our DFT code for the band gap and the permittivities, and pydefect 0.10.1 for the correction", "known_error": "Twelve levels of V to Ni in five semiconductors, none an oxide or halide, lay 0.2 eV too near the valence band on average and up to 0.75."}, "notes": ["Charges from +3 to −3 were calculated, in a supercell of 72 atoms whose images lie 9.9 Å apart. There, at one mean-value k-point, away from Γ, VASP relaxed 42 defect structures with PBEsol, and then, with r²SCAN, the best at each charge that the defect held. A relaxation stops, often at its first step in the second functional, once it is predicted to gain under 4 meV more in the first or 8 meV in the second, and that gain is counted. One that runs out of steps may have up to 50 meV left. The size correction (after Kumagai and Oba) uses a static permittivity of 7.6 to 10.5 by axis.", "Where V has a partly filled d or f shell, its levels are less sure, since its structures and spins come from semilocal functionals, and a hybrid too can misplace such a shell.", "Only the nearest neighbours are listed, so longer bonds may be left out.", "The remaining notes are on the crystal's structure and ground state.", "The gap in r²SCAN is typically 20 to 30% too narrow, by our tests."], "caution": "Some of these results are doubtful; see the notes after them.", "values": {"host_band_gap_eV": 4.1, "stable_charges": [2, 1, 0], "transition_levels": [{"charges": "+2/+1", "above_valence_band_eV": 0.95, "below_conduction_band_eV": 3.15}, {"charges": "+1/0", "above_valence_band_eV": 3.02, "below_conduction_band_eV": 1.08}]}, "structure": {"cell": {"a": 9.93, "b": 5.745, "c": 5.036}, "sites": [["Mg", "8b", 0.1661, 0.163, 0], ["As", "4a", 0, 0.3334, 0.5005], ["N", "4a", 0, 0.3675, 0.8674], ["N", "8b", 0.1494, 0.1884, 0.4138]], "relaxed_in": "r²SCAN", "starting_structure": "a calculated one, made by putting other elements into a structure from the Materials Project or the Crystallography Open Database and relaxing it with the learned potential PET-OMat"}, "ground_state": {"method": "r²SCAN", "program": "our DFT code", "energy_above_hull_meV_per_atom": 0, "magnetic_order": "none"}, "notes_on_the_results": {"notes": ["VASP then ran HSE06 on seven of the defect's structures and on the perfect cell, with the atoms held. Those are the states that were stable in r²SCAN or might become so, with any other spin that lay lowest in PBEsol but that neither of the two could hold, and the hybrid hasn't tested any other charge. The valence-band top is the perfect cell's highest level, moved by r²SCAN's step from its k-point to the true top, and the gap of 4.1 eV is HSE06's by our DFT code.", "As the Fermi level rises through the gap, the defect's charge goes from +2 to +1, then 0. (+2/+1) lies 0.95 eV above the valence-band top and 3.15 eV below the conduction-band bottom. (+1/0) lies 3.02 eV above the valence-band top and 1.08 eV below the conduction-band bottom. No negative state was found to be stable in the gap.", "Counting from the valence-band top, the study from r²SCAN's energies, in the same gap, has (+3/+2) at 0.33 eV; (+2/+1) at 1.33 eV; (+1/0) at 3.16 eV.", "At a charge of +2, with one unpaired electron and 87% of the atoms' spin on one V, it has 4 N at 1.89 to 2.00 Å, where Mg had 4 N at 2.07 to 2.13 Å. At a charge of +1, with two unpaired electrons and 93% of the atoms' spin on one V, it has 4 N at 1.99 to 2.07 Å, where Mg had 4 N at 2.07 to 2.13 Å. At a charge of 0, with three unpaired electrons and 94% of the atoms' spin on one V, it has 4 N at 2.08 to 2.16 Å, where Mg had 4 N at 2.07 to 2.13 Å.", "HSE06 often makes so wide a gap too narrow, by a few tenths of an eV or, in the widest, by over 2 eV, so levels may lie further from one edge or both than is given, and one just inside the true gap may be missed."]}, "run_times": {"this_property": ["Our DFT code, r²SCAN single point (12 atoms, 72 k-points): 6 s on 4 vCPUs (Intel Xeon 6975P-C).", "Our DFT code, HSE06 single point with band energies (12 atoms, 36 k-points, bands at 3 k-points): 38 s on 16 vCPUs (Intel Xeon).", "Our DFT code, r²SCAN single point with band energies (12 atoms, 126 k-points, bands at 4 k-points): 8 s on 4 vCPUs (AMD EPYC 9R14).", "Our DFT code, r²SCAN DFPT Γ-point phonons, permittivity and Born charges with their ground state (12 atoms, 72 k-points, further k-points of its own for the field's response): 28 s on 16 vCPUs (AMD EPYC).", "pydefect, finite-size charge corrections, 51 runs: 2 to 3 s each on 4 vCPUs, summing to 1.8 min.", "Its runs, timed or not, include those on the perfect crystal, and the semilocal search for the defect's structures."]}}